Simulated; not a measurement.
{"formula": "GdNpCl6", "space_group": "C2", "property": "relaxed structure and formation energy", "method": {"name": "r²SCAN+rVV10", "program": "dft", "known_error": "On compounds of Pa to Cm in our tests, with or without rVV10, it missed over 50 measured formation enthalpies by 0.07 to 0.08 eV per atom and 147 volumes by 2.2% on average."}, "notes": ["The values with spin–orbit coupling rest on a further run, with no atom moved and the spins started along c. All the others leave it out. With Pa to Cm we haven't tested the coupling's effect on the formation energy against measurement, and it can differ much between functionals and between programs.", "The hull is built from a list of measured and predicted phases of these elements, in the same method. Most of those were relaxed by a learned potential and then loosely by DFT, which in a few left the potential's cell as it was.", "In our tests the cohesive energies of Th to Cm missed by up to 1 eV per atom.", "A label such as Cl1 counts that element's sites, in the structure's order.", "Through its 6 Cl, Gd shares edges with 3 Np. Through its 6 Cl, Np shares edges with 3 Gd.", "Our list of phases has no other structure of this formula, so none was compared.", "A partly filled 5f shell has several states in r²SCAN, and a calculation can end in one that is up to 0.1 eV per atom above the lowest, with another gap and another ranking of the magnetic orders.", "The moments on neptunium are the spins alone, without the orbital moment, which opposes the spin and is usually as large or larger. The real moments on neptunium, and their order, may be quite different, or they may vanish.", "Neptunium has no stable isotope, so this crystal is radioactive.", "Its gap is called direct or indirect in the zone of the magnetic cell, which is twice as large as the crystal's primitive cell and folds its bands. r²SCAN puts the filled 5f levels of neptunium too high and the empty ones too low, so the real gap may be much wider than r²SCAN's, as it was by 1.5 to 2 eV in our tests of three dioxides.", "With spin–orbit coupling a gap in r²SCAN+rVV10 is usually too narrow, so it needn't be nearer the real one than the gap without.", "r²SCAN+rVV10 can choose the wrong magnetic order, or give one to a crystal that really has none."], "caution": "Some of these results are doubtful; see the notes after them.", "structure": {"cell": {"a": 7.082, "b": 12.313, "c": 6.266, "beta": 112.21}, "sites": [["Gd", "2a", 0, 0, 0], ["Np", "2a", 0, 0.6693, 0], ["Cl", "4c", 0.2205, 0.8387, 0.2609], ["Cl", "4c", 0.2369, 0.0095, 0.7542], ["Cl", "4c", 0.2449, 0.6543, 0.7488]], "relaxed_in": "r²SCAN+rVV10", "before_relaxation": {"source": "a calculated one from the Open Quantum Materials Database", "space_group": "C2", "cell": {"a": 6.982, "b": 12.092, "c": 6.544, "beta": 110.98}, "sites": [["Gd", "2a", 0, 0, 0], ["Np", "2a", 0, 0.6677, 0], ["Cl", "4c", 0.2253, 0.8368, 0.2477], ["Cl", "4c", 0.2369, 0.0099, 0.7564], ["Cl", "4c", 0.2454, 0.6545, 0.7557]]}}, "values": {"formation_energy_eV_per_atom": -2.506, "energy_above_hull_meV_per_atom": 106, "cohesive_energy_eV_per_atom": 4.64, "band_gap_eV": 1.66, "gap_is_direct": true, "least_direct_gap_eV": 1.66, "density_g_per_cm3": 3.99, "volume_Å3_per_atom": 31.61, "magnetic_order": "antiferromagnetic", "kind_of_order_is_decided_in_this_method": true, "net_moment_μB_per_formula_unit": 0.0, "formation_energy_with_spin_orbit_eV_per_atom": -2.476, "band_gap_with_spin_orbit_eV": 1.22, "dimensions_of_bonding": 2, "is_polar": true, "nearest_neighbours_Å": {"Gd–Cl": 2.67, "Np–Cl": 2.74}, "neighbours": {"Gd": "6 Cl (2 at 2.67 and 4 at 2.68 Å) [GdCl₆ octahedron, angles 83 to 94°]", "Np": "6 Cl (2 at 2.74 and 4 at 2.75 Å) [NpCl₆ octahedron, angles 80 to 96°]", "Cl1": "1 Gd at 2.67 Å and 1 Np at 2.74 Å", "Cl2": "1 Gd at 2.68 Å and 1 Np at 2.75 Å", "Cl3": "1 Gd at 2.68 Å and 1 Np at 2.75 Å"}, "lowest_mixture_of_other_formulas": [{"formula": "GdCl3", "space_group": "P6_3/m", "share_of_atoms": 0.5, "formation_energy_eV_per_atom": -2.69, "structure_is_from": "the Materials Project"}, {"formula": "NpCl3", "space_group": "P6_3/m", "share_of_atoms": 0.5, "formation_energy_eV_per_atom": -2.533, "structure_is_from": "the Materials Project"}], "energy_above_that_mixture_meV_per_atom": 106}, "notes_on_the_results": {"notes": ["DFT reaches this structure both by itself and after a learned potential has taken the relaxation's first steps. No distortion of lower symmetry was looked for, except any that an order of spins or orbitals brings, so the crystal may be unstable against one.", "The strongest bonds, judged by their lengths, form layers, and the shortest contact between those is Cl–Cl at 3.65 Å.", "The formation energy is relative to ferromagnetic hcp Gd, α-Np and Cl₂ molecules.", "In its magnetic order, a distortion strains the crystal by up to 2.1% and shifts atoms by up to 0.06 Å, which is averaged out in the structure that is given."]}, "run_times": {"relaxation_and_ground_state": ["The learned potential PET-OMat, first guess at the structure, which DFT may not use (8 atoms): 11 s on 4 vCPUs (AMD EPYC).", "r²SCAN+rVV10 single point, 12 runs (spin-polarised): from 41 s (8 atoms, 36 k-points, light settings) to 7.0 min (8 atoms, 36 k-points) on 4 vCPUs (Intel Xeon), summing to 30 min.", "r²SCAN+rVV10 single point, 7 runs (16 atoms, spin-polarised, light settings): from 29 s to 2.4 min (both of those: 18 k-points) on 16 vCPUs (Intel Xeon), summing to 8.1 min.", "r²SCAN+rVV10 relaxation, 10 runs (spin-polarised): from 62 s (8 atoms, 24 k-points, 4 steps) to 57 min (16 atoms, 18 k-points, 20 steps) on 16 vCPUs (Intel Xeon), summing to 2.0 h.", "r²SCAN+rVV10 relaxation, with its SCF unconverged, 2 runs (16 atoms, 18 k-points, spin-polarised): 3.8 to 5.6 min each on 16 vCPUs (Intel Xeon).", "r²SCAN+rVV10 single point with band energies, 3 runs (16 atoms, spin-polarised): from 2.7 min (18 k-points, bands at 15 k-points) to 28 min (96 k-points, bands at 22 k-points) on 16 vCPUs, summing to 55 min.", "r²SCAN+rVV10+SOC single point with band energies, 2 runs (16 atoms, 18 k-points): 34 min (bands at 15 k-points) and 1.7 h (with a search for the band edges over many further k-points) on 16 vCPUs (Intel Xeon).", "Together these used 89 vCPU-hours."]}}